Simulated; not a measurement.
{"formula": "Rb3Pb2PaS6", "space_group": "C2/m", "property": "spin–orbit splittings at the band edges", "method": {"name": "r²SCAN with spin–orbit coupling", "program": "dft", "known_error": "In our tests on 11 semiconductors with no atom heavier than tellurium, r²SCAN's split-off energies were typically 5% under the measured ones (in Carrier and Wei, arXiv:cond-mat/0403409), while its gaps are usually too narrow, and its spin splittings have had only one test against measurement (Sakano et al., arXiv:1205.3005)."}, "notes": ["The bands, and so the gap, were made self-consistent with spin–orbit coupling, with no atom moved.", "The crystal has an inversion, which with time reversal keeps every level twofold, so no band's spins are split.", "Coordinates of k are in the reciprocal axes of the conventional cell.", "The remaining notes are on the crystal's structure and ground state.", "Few compounds of Pa have been made, so a missing competing phase is likelier than usual.", "Without spin–orbit coupling, the gap in r²SCAN+rVV10 of a compound of Pb, Bi or Po can be far wider than the real one, as it is in PbTe and Bi₂Te₃.", "With spin–orbit coupling a gap in r²SCAN+rVV10 is usually too narrow, so it needn't be nearer the real one than the gap without."], "values": {"r²SCAN_gap_without_the_coupling_eV": 1.86, "r²SCAN_gap_with_the_coupling_eV": 1.69, "valence_top_at": "near k = (0.04, 0, −0.29)", "conduction_bottom_at": "near k = (0.67, 0, −0.17)", "valence_spin_splitting_meV": 0, "valence_spin_splitting_coefficient_α_eV_Å": 0, "conduction_spin_splitting_meV": 0, "conduction_spin_splitting_coefficient_α_eV_Å": 0}, "structure": {"cell": {"a": 7.348, "b": 12.677, "c": 7.87, "beta": 107.94}, "sites": [["Rb", "2a", 0, 0, 0], ["Rb", "4g", 0, 0.3226, 0], ["Pb", "4h", 0, 0.1653, 0.5], ["Pa", "2d", 0, 0.5, 0.5], ["S", "4i", 0.2673, 0, 0.703], ["S", "8j", 0.2171, 0.3487, 0.6987]], "relaxed_in": "r²SCAN+rVV10", "starting_structure": "a calculated one from the Alexandria database"}, "ground_state": {"method": "r²SCAN+rVV10", "program": "dft", "energy_above_hull_meV_per_atom": 0, "magnetic_order": "none"}, "notes_on_the_results": {"notes": ["Without the coupling, neither edge is a threefold level that lies clear of the other bands, so no split-off energy is given."]}, "run_times": {"this_property": ["r²SCAN single point, 2 runs (12 atoms): 9 s (30 k-points) and 19 s (5×5×5 k-mesh) on 4 vCPUs (AMD EPYC).", "r²SCAN single point with band energies (12 atoms, 30 k-points, bands at 70 k-points): 9 s on 16 vCPUs (AMD EPYC).", "r²SCAN single point with band energies, 2 runs (12 atoms, 30 k-points): 14 s (bands at 15 k-points) and 15 s (bands at 39 k-points) on 4 vCPUs (AMD EPYC).", "r²SCAN+SOC single point with band energies (12 atoms, 30 k-points, with a search for the band edges over many further k-points): 16 s on 16 vCPUs (Intel Xeon).", "Together these used 10 vCPU-minutes."]}}